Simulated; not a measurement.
{"material": "amorphous SiO₂/largely crystalline HfO₂ with an oxide layer of 50% Ce and 50% Ge", "family": "dipole layers between amorphous silica and largely crystalline hafnia", "design": {"dopant": "Ge", "codopant": "Ce", "share": 50}, "added_cations_1e14_per_cm2": {"Ce": 3.63, "Ge": 3.63}, "method": "Learned potentials made this structure. NEP89 quenched the two films, and PET-MAD relaxed them, and then, with every mass set to 25 u, melted the middle of the stack at 5000 K, held it at 3200 K for 4.5 ps, cooled it to 1400 K in 9 ps and then to 100 K, and relaxed it. r²SCAN at 500 eV (PAW, Γ point, dipole correction) then relaxed it for up to 12 steps, towards 0.12 eV/Å. Atoms tagged 0 stayed where the potentials put them, and those tagged 2 moved as one body. The undoped stacks' and crystalline oxides' values were calculated beforehand in the DFT code, with the same PAW files. A threshold shift is the vacuum step of a blank, which is the same stack with a layer of HfO₂, less this stack's.", "check_against_measurements": "This method missed its check: for six elements, differences between mean shifts were 0.32 V off, where 0.25 was allowed and predicting no change gives 0.44. That supports a large change's direction, and not its size. The other quantities are unchecked. No measured shift was compared for Ce. No measured shift was compared for Ge.", "limits": "There is no silicon channel, gate metal or fixed charge, and the layer was put at the interface by hand. The potentials have no explicit long-range electrostatics. PET-MAD's energies favour large dipoles more than r²SCAN's do, so it probably exaggerates differences between layers. The slab's free faces can set its gap. The melt's height is fixed by an assumed volume for each oxide, which the added thickness mostly repeats.", "note": "This is one small glass. Its step scatters from glass to glass by 0.6 to 1.2 V, depending on the layer, so only the mean of many is a prediction. A state's shares are as the DFT code divides it among the atoms, and another division would give other shares.", "zero_of_the_shifts": "The blank only adds HfO₂ to HfO₂, which should shift nothing, yet its vacuum step lies 0.26 ± 0.05 V from that of the stack with no layer, for an unknown cause. So the zero of these shifts is unsure by about that much, and those from the blank were mostly more negative than the measured ones.", "threshold_shift_of_all_cells_V": {"mean": -0.392, "standard_error": 0.061, "cells": 122, "mean_from_the_stack_with_no_layer": -0.126}, "r2SCAN": {"vacuum_step_hafnia_less_silica_eV": -1.816, "slab_gap_eV": 1.896, "highest_filled_state_shares": {"Si": 0.0, "O": 0.95, "Hf": 0.04, "Ge": 0.0, "Ce": 0.0}, "lowest_empty_state_shares": {"Si": 0.0, "O": 0.04, "Hf": 0.0, "Ge": 0.0, "Ce": 0.96}, "threshold_shift_V": 0.21, "largest_force_left_eV_per_angstrom": 0.074, "dopants": {"Ce": {"effective_coordination_number": 4.37, "oxygen_bond_angstrom": 2.188, "share_of_its_oxygens_on_Si": 0.39, "share_of_its_oxygens_on_Hf": 0.44}, "Ge": {"effective_coordination_number": 3.96, "oxygen_bond_angstrom": 1.75, "share_of_its_oxygens_on_Si": 0.4, "share_of_its_oxygens_on_Hf": 0.4}}, "Si_O_Si_bridges": 40, "oxygens_on_one_Si": 16, "O_O_bonds": 0}, "structure_from_the_learned_potentials": {"cell_angstrom": [10.5, 10.5, 30.0], "elements": "Si Si O O Si O O Si O Si Si Si O O O O Si Si O O O O Si O O O O O Si O Si O O O O O Si O Si O Si O O O O O O O O O Si O Si Si Si Si O Si O O O O O Si Si O O O O O O Si O Hf O Hf O O O O O O O O O Hf O Hf Hf O O O O O O Hf Hf O Hf Hf O O O O O O Hf Hf O Hf Hf Hf O O Hf O Hf O O Hf O Hf O O Hf Hf O Hf O O O O O O Hf O O O O Hf O Hf O O O O O O O O Ge O Ce O O O O O Ge Ge O O O Ce O Ce Ce Ge", "tags": "011000010001101000101101010110100101011010111000000101110001111011010101222121111121211212211212111121122221112122212222222212112221112211221111111111111111111111111111", "positions_angstrom": [[4.136, 7.156, 6.646], [4.413, 2.505, 17.238], [7.779, 2.574, 11.556], [8.192, 3.64, 8.964], [0.783, 10.255, 6.298], [3.46, 0.611, 9.33], [5.888, 6.121, 8.864], [2.795, 6.391, 10.996], [10.328, 5.417, 8.243], [1.398, 2.364, 6.791], [1.23, 7.497, 6.217], [8.863, 5.671, 12.696], [8.933, 9.701, 11.664], [1.045, 3.868, 6.367], [2.431, 5.296, 15.232], [9.166, 0.664, 9.163], [3.33, 0.616, 7.722], [4.938, 7.411, 9.261], [1.388, 1.851, 19.06], [4.761, 0.127, 7.183], [9.768, 5.058, 13.919], [5.142, 3.072, 11.083], [5.347, 4.935, 7.842], [3.001, 0.931, 12.055], [4.253, 4.158, 8.751], [5.544, 4.366, 14.722], [7.31, 9.97, 7.399], [1.508, 6.386, 10.012], [9.764, 8.353, 11.401], [4.71, 5.647, 6.527], [8.664, 3.476, 10.535], [0.608, 2.029, 8.172], [0.932, 1.259, 5.662], [1.063, 0.61, 10.334], [3.703, 7.352, 8.205], [3.487, 4.97, 11.15], [5.804, 9.42, 7.467], [2.585, 2.783, 10.243], [9.336, 3.923, 15.035], [8.168, 1.87, 7.017], [10.483, 1.496, 9.545], [9.794, 10.191, 6.894], [3.015, 3.09, 16.603], [5.758, 1.482, 13.772], [2.254, 6.645, 12.488], [0.265, 6.257, 5.774], [1.03, 7.616, 7.846], [5.348, 8.243, 6.399], [2.071, 10.156, 7.316], [5.714, 8.797, 8.971], [7.937, 3.423, 7.391], [10.101, 2.704, 10.537], [8.584, 0.428, 7.641], [2.564, 1.196, 10.533], [3.915, 3.708, 10.274], [1.694, 8.048, 13.02], [6.418, 3.913, 7.214], [10.377, 4.962, 6.68], [2.784, 7.264, 5.789], [4.091, 7.369, 10.647], [0.808, 8.686, 11.838], [7.344, 5.514, 13.258], [5.138, 1.334, 16.38], [0.256, 6.779, 9.011], [2.267, 1.256, 13.474], [9.252, 7.195, 12.417], [2.973, 2.084, 7.093], [9.736, 7.704, 9.872], [0.846, 8.879, 5.447], [2.07, 5.054, 18.644], [8.918, 4.305, 6.436], [4.899, 0.729, 14.883], [3.526, 0.314, 24.489], [10.145, 7.312, 23.026], [6.012, 2.062, 22.726], [8.452, 5.64, 20.411], [6.009, 5.561, 22.733], [4.645, 7.351, 20.892], [4.551, 9.051, 18.909], [5.129, 7.091, 14.115], [8.216, 4.412, 16.163], [0.257, 3.499, 15.788], [0.76, 9.06, 22.733], [0.846, 7.821, 14.373], [0.758, 5.562, 22.739], [0.554, 7.33, 19.099], [2.222, 0.318, 20.966], [2.232, 2.063, 24.118], [7.369, 3.847, 17.984], [8.774, 3.811, 24.494], [8.735, 2.067, 22.53], [3.281, 0.743, 14.655], [9.911, 0.328, 20.599], [3.488, 2.069, 22.534], [7.381, 3.88, 20.251], [10.145, 3.812, 23.023], [3.243, 2.148, 20.492], [9.972, 5.573, 19.05], [0.534, 3.785, 19.246], [8.364, 2.149, 20.32], [6.01, 9.061, 22.73], [8.058, 7.395, 15.629], [9.854, 3.74, 20.92], [3.486, 9.06, 22.537], [3.523, 3.811, 24.492], [8.732, 5.561, 22.537], [2.231, 5.56, 24.122], [3.278, 8.944, 20.454], [3.159, 8.191, 15.97], [8.447, 9.009, 20.318], [2.231, 9.06, 24.121], [6.512, 6.116, 15.127], [8.774, 0.314, 24.484], [8.772, 7.312, 24.496], [7.48, 9.06, 24.118], [2.123, 7.198, 20.407], [10.148, 0.312, 23.017], [6.333, 3.81, 24.544], [3.483, 5.561, 22.536], [7.482, 2.063, 24.114], [3.522, 7.311, 24.491], [4.898, 0.312, 23.02], [6.335, 0.314, 24.544], [1.083, 3.81, 24.55], [3.265, 5.411, 20.449], [7.48, 5.56, 24.121], [9.85, 7.384, 20.904], [5.876, 7.328, 18.955], [1.085, 0.313, 24.544], [1.082, 7.314, 24.554], [6.332, 7.312, 24.546], [5.542, 6.805, 16.858], [4.693, 0.367, 20.862], [7.295, 5.763, 18.622], [4.894, 3.811, 23.018], [8.734, 9.058, 22.536], [4.503, 3.757, 20.883], [1.983, 3.744, 20.736], [0.76, 2.064, 22.73], [4.895, 7.31, 23.02], [4.192, 1.738, 18.679], [5.846, 0.27, 19.2], [7.288, 7.369, 20.525], [1.268, 7.08, 17.215], [9.265, 2.873, 18.591], [7.046, 9.167, 18.566], [0.738, 0.772, 13.539], [4.443, 5.886, 18.916], [3.022, 8.948, 13.327], [7.376, 0.281, 20.589], [1.357, 8.307, 15.969], [5.403, 3.77, 17.442], [9.088, 0.851, 13.083], [8.624, 2.736, 14.198], [9.548, 8.626, 18.678], [0.252, 9.559, 16.363], [8.932, 4.918, 11.244], [2.28, 2.892, 13.722], [1.93, 3.648, 15.236], [0.956, 0.293, 19.742], [8.411, 10.366, 14.762], [6.97, 1.87, 18.663], [5.358, 9.673, 14.96], [3.483, 5.804, 16.971], [1.575, 9.288, 19.095], [8.597, 9.134, 16.437], [6.158, 3.422, 12.956], [4.192, 8.454, 14.532]]}, "structure_after_r2SCAN": {"cell_angstrom": [10.5, 10.5, 30.0], "elements": "Si Si O O Si O O Si O Si Si Si O O O O Si Si O O O O Si O O O O O Si O Si O O O O O Si O Si O Si O O O O O O O O O Si O Si Si Si Si O Si O O O O O Si Si O O O O O O Si O Hf O Hf O O O O O O O O O Hf O Hf Hf O O O O O O Hf Hf O Hf Hf O O O O O O Hf Hf O Hf Hf Hf O O Hf O Hf O O Hf O Hf O O Hf Hf O Hf O O O O O O Hf O O O O Hf O Hf O O O O O O O O Ge O Ce O O O O O Ge Ge O O O Ce O Ce Ce Ge", "tags": "011000010001101000101101010110100101011010111000000101110001111011010101222121111121211212211212111121122221112122212222222212112221112211221111111111111111111111111111", "positions_angstrom": [[4.136, 7.156, 6.646], [4.207, 2.534, 17.127], [7.729, 2.565, 11.517], [8.192, 3.64, 8.964], [0.783, 10.255, 6.298], [3.46, 0.611, 9.33], [5.888, 6.121, 8.864], [2.787, 6.396, 10.997], [10.328, 5.417, 8.243], [1.398, 2.364, 6.791], [1.23, 7.497, 6.217], [8.758, 5.686, 12.648], [8.832, 9.688, 11.566], [1.045, 3.868, 6.367], [2.211, 5.311, 15.087], [9.166, 0.664, 9.163], [3.33, 0.616, 7.722], [4.938, 7.411, 9.261], [1.159, 1.836, 18.881], [4.761, 0.127, 7.183], [9.632, 5.053, 13.881], [5.059, 3.012, 11.046], [5.347, 4.935, 7.842], [2.937, 0.985, 12.034], [4.253, 4.158, 8.751], [5.391, 4.436, 14.659], [7.31, 9.97, 7.399], [1.497, 6.391, 10.018], [9.667, 8.341, 11.323], [4.71, 5.647, 6.527], [8.644, 3.46, 10.524], [0.608, 2.029, 8.172], [0.932, 1.259, 5.662], [1.049, 0.593, 10.307], [3.703, 7.352, 8.205], [3.464, 4.962, 11.154], [5.804, 9.42, 7.467], [2.521, 2.797, 10.189], [9.156, 3.926, 14.984], [8.168, 1.87, 7.017], [10.479, 1.498, 9.537], [9.794, 10.191, 6.894], [2.813, 3.122, 16.492], [5.567, 1.533, 13.683], [2.224, 6.682, 12.476], [0.265, 6.257, 5.774], [1.03, 7.616, 7.846], [5.348, 8.243, 6.399], [2.071, 10.156, 7.316], [5.714, 8.797, 8.971], [7.937, 3.423, 7.391], [10.077, 2.68, 10.559], [8.584, 0.428, 7.641], [2.536, 1.212, 10.499], [3.861, 3.705, 10.249], [1.593, 8.084, 12.927], [6.418, 3.913, 7.214], [10.377, 4.962, 6.68], [2.784, 7.264, 5.789], [4.089, 7.36, 10.647], [0.716, 8.667, 11.719], [7.227, 5.552, 13.177], [4.979, 1.39, 16.278], [0.256, 6.779, 9.011], [2.106, 1.266, 13.403], [9.146, 7.206, 12.359], [2.973, 2.084, 7.093], [9.665, 7.669, 9.813], [0.846, 8.879, 5.447], [1.821, 5.102, 18.485], [8.918, 4.305, 6.436], [4.722, 0.772, 14.792], [3.305, 0.302, 24.321], [9.925, 7.299, 22.858], [5.791, 2.05, 22.558], [8.23, 5.644, 20.254], [5.788, 5.549, 22.565], [4.434, 7.349, 20.727], [4.335, 9.052, 18.745], [4.995, 7.147, 13.992], [8.015, 4.44, 16.064], [0.064, 3.512, 15.776], [0.54, 9.048, 22.566], [0.704, 7.895, 14.26], [0.537, 5.55, 22.571], [0.358, 7.284, 18.944], [1.987, 0.315, 20.812], [2.012, 2.05, 23.95], [7.145, 3.836, 17.865], [8.553, 3.798, 24.326], [8.514, 2.055, 22.362], [3.098, 0.792, 14.616], [9.701, 0.311, 20.418], [3.267, 2.057, 22.366], [7.179, 3.87, 20.105], [9.924, 3.8, 22.855], [3.008, 2.143, 20.337], [9.728, 5.554, 18.876], [0.304, 3.773, 19.053], [8.148, 2.128, 20.17], [5.79, 9.049, 22.562], [7.914, 7.417, 15.552], [9.655, 3.708, 20.744], [3.265, 9.048, 22.369], [3.303, 3.799, 24.324], [8.511, 5.549, 22.37], [2.011, 5.548, 23.954], [3.063, 8.944, 20.29], [3.002, 8.224, 15.862], [8.241, 9.002, 20.153], [2.01, 9.048, 23.953], [6.367, 6.179, 15.025], [8.553, 0.302, 24.316], [8.552, 7.299, 24.328], [7.26, 9.048, 23.95], [1.91, 7.19, 20.266], [9.928, 0.3, 22.849], [6.112, 3.798, 24.376], [3.262, 5.549, 22.368], [7.262, 2.05, 23.946], [3.302, 7.299, 24.323], [4.678, 0.3, 22.852], [6.114, 0.301, 24.376], [0.862, 3.798, 24.382], [3.041, 5.403, 20.279], [7.26, 5.548, 23.953], [9.638, 7.366, 20.736], [5.672, 7.339, 18.803], [0.865, 0.3, 24.376], [0.862, 7.302, 24.386], [6.112, 7.3, 24.378], [5.343, 6.831, 16.716], [4.467, 0.344, 20.701], [7.059, 5.753, 18.492], [4.674, 3.799, 22.85], [8.514, 9.046, 22.368], [4.279, 3.751, 20.711], [1.762, 3.737, 20.539], [0.54, 2.051, 22.562], [4.674, 7.297, 22.852], [3.965, 1.738, 18.539], [5.633, 0.259, 19.054], [7.075, 7.373, 20.375], [1.063, 7.109, 17.053], [9.036, 2.842, 18.423], [6.849, 9.168, 18.417], [0.598, 0.728, 13.415], [4.204, 5.927, 18.745], [2.894, 9.022, 13.234], [7.157, 0.262, 20.447], [1.205, 8.376, 15.858], [5.173, 3.807, 17.35], [8.949, 0.871, 12.943], [8.481, 2.718, 14.156], [9.35, 8.595, 18.513], [0.116, 9.643, 16.26], [8.882, 4.905, 11.224], [2.029, 2.901, 13.638], [1.709, 3.663, 15.149], [0.748, 0.279, 19.561], [8.24, 10.361, 14.618], [6.745, 1.865, 18.533], [5.194, 9.723, 14.888], [3.282, 5.823, 16.811], [1.368, 9.264, 18.947], [8.449, 9.195, 16.322], [6.043, 3.461, 12.904], [4.05, 8.495, 14.436]]}, "run_times": ["melt and quench of 2 cells with the learned potential PET-MAD, 64 runs (168 atoms): 2,917 to 5,629 s each on 4 vCPUs (AMD EPYC, Intel Xeon).", "r²SCAN relaxation, 128 runs (168 atoms): 474 to 12,619 s each on 16 vCPUs (AMD EPYC, Intel Xeon).", "HSE06 single point, 4 runs (168 atoms): 518 to 1,249 s each on 16 vCPUs (AMD EPYC, Intel Xeon)."]}